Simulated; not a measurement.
{"series": "Ions by the loss of Cl from MCl2Br, in the gas", "what_changes": "the central atom, M", "about": "These values are gathered from the members' own records, and the series may have further members that aren't given here. A pair of members is compared in the methods that have both. The methods disagree on it if two put it in opposite orders, each by more than any stated margin, and it's otherwise too close to tell if one is within that margin. Signs are counted likewise. A percentage is null where the mean size is within the margin. Agreement between methods doesn't show that they're right.", "quantities": [{"quantity": "the threshold at 0 K of dissociative attachment, with the electron on what is lost, in eV", "methods_and_checks": ["A threshold is the least energy that an electron has to bring for the parts at rest, with no barrier or resonance calculated, and a negative one means that the step gives out energy. Single points in PySCF, in a triple-zeta basis with diffuse functions (quadruple zeta for CCSD(T)), on ωB97X-D3(BJ) structures, with a shared spin–orbit shift and, unless the value is vertical, zero-point energy. A member may never have been made. Each ion has the lowest form that any start reached. Other isomers weren't searched for, and may lie lower. Thresholds of attachment aren't checked against measurements."], "members": [{"member": "e⁻ + ScCl2Br → ScClBr + Cl⁻", "note": "ωB97M-V is 0.42 eV from CCSD(T) for this value, so the main value is unsure.", "ωB97M-V": 1.46, "PBE0-D3(BJ)": 1.64, "r²SCAN-D4": 1.68, "B2GP-PLYP-D3(BJ)": 1.76, "CCSD(T)": 1.88}, {"member": "e⁻ + YCl2Br → YClBr + Cl⁻", "ωB97M-V": 1.76, "PBE0-D3(BJ)": 1.72, "r²SCAN-D4": 1.76, "B2GP-PLYP-D3(BJ)": 1.71, "CCSD(T)": 1.78}, {"member": "e⁻ + LaCl2Br → LaClBr + Cl⁻", "ωB97M-V": 1.83, "PBE0-D3(BJ)": 1.73, "r²SCAN-D4": 1.71, "B2GP-PLYP-D3(BJ)": 1.72, "CCSD(T)": 1.77}, {"member": "e⁻ + TiCl2Br → TiClBr + Cl⁻", "ωB97M-V": 0.76, "PBE0-D3(BJ)": 0.92, "r²SCAN-D4": 1.1, "B2GP-PLYP-D3(BJ)": 0.94, "CCSD(T)": 1.01}, {"member": "e⁻ + ZrCl2Br → ZrClBr + Cl⁻", "ωB97M-V": 1.67, "PBE0-D3(BJ)": 1.68, "r²SCAN-D4": 1.71, "B2GP-PLYP-D3(BJ)": 1.77, "CCSD(T)": 1.74}, {"member": "e⁻ + HfCl2Br → HfClBr + Cl⁻", "note": "In ωB97M-V, HfClBr is a mixture of spins (⟨S²⟩ is 0.17, against 0.00 for a pure singlet), and no energy is corrected for that.", "ωB97M-V": 1.46, "PBE0-D3(BJ)": 1.71, "r²SCAN-D4": 1.84, "B2GP-PLYP-D3(BJ)": 1.7, "CCSD(T)": 1.58}, {"member": "e⁻ + TaCl2Br → TaClBr + Cl⁻", "note": "The methods disagree on the spin of TaCl2Br: the singlet is lower in ωB97M-V, by up to 0.04 eV. The relaxed TaCl2Br is taken as the triplet in every method. The methods disagree on the spin of TaClBr: the doublet is lower in ωB97M-V, by up to 0.02 eV. The relaxed TaClBr is taken as the quartet in every method.", "ωB97M-V": 1.21, "PBE0-D3(BJ)": 1.2, "r²SCAN-D4": 1.24, "B2GP-PLYP-D3(BJ)": 1.25, "CCSD(T)": 1.14}, {"member": "e⁻ + MoCl2Br → MoClBr + Cl⁻", "ωB97M-V": 0.32, "PBE0-D3(BJ)": 0.41, "r²SCAN-D4": 0.46, "B2GP-PLYP-D3(BJ)": 0.48, "CCSD(T)": 0.39}, {"member": "e⁻ + WCl2Br → WClBr + Cl⁻", "note": "The triplet of WClBr lies too close to its quintet to be sure of its spin.", "ωB97M-V": 0.86, "PBE0-D3(BJ)": 0.91, "r²SCAN-D4": 0.94, "B2GP-PLYP-D3(BJ)": 0.99, "CCSD(T)": 0.84}, {"member": "e⁻ + RuCl2Br → RuClBr + Cl⁻", "ωB97M-V": -1.21, "PBE0-D3(BJ)": -0.99, "r²SCAN-D4": -0.7, "B2GP-PLYP-D3(BJ)": -0.98, "CCSD(T)": -1.08}, {"member": "e⁻ + CoCl2Br → CoClBr + Cl⁻", "ωB97M-V": -1.95, "PBE0-D3(BJ)": -1.55, "r²SCAN-D4": -1.0, "B2GP-PLYP-D3(BJ)": -1.79, "CCSD(T)": -1.66}, {"member": "e⁻ + RhCl2Br → RhClBr + Cl⁻", "note": "The methods disagree on the spin of RhCl2Br: the triplet is lower in PBE0-D3(BJ) and r²SCAN-D4, by up to 0.27 eV. The relaxed RhCl2Br is taken as the singlet in every method. The methods disagree on the spin of RhCl2Br: the quintet is lower in r²SCAN-D4, by up to 0.03 eV. The relaxed RhCl2Br is taken as the singlet in every method.", "ωB97M-V": -1.56, "PBE0-D3(BJ)": -1.44, "r²SCAN-D4": -1.19, "B2GP-PLYP-D3(BJ)": -1.13, "CCSD(T)": -1.34}, {"member": "e⁻ + IrCl2Br → IrClBr + Cl⁻", "ωB97M-V": -1.18, "PBE0-D3(BJ)": -0.89, "r²SCAN-D4": -0.79, "B2GP-PLYP-D3(BJ)": -0.92, "CCSD(T)": -1.04}, {"member": "e⁻ + BCl2Br → BClBr + Cl⁻", "ωB97M-V": 1.56, "PBE0-D3(BJ)": 1.47, "r²SCAN-D4": 1.34, "B2GP-PLYP-D3(BJ)": 1.47, "CCSD(T)": 1.49}, {"member": "e⁻ + AlCl2Br → AlClBr + Cl⁻", "ωB97M-V": 1.39, "PBE0-D3(BJ)": 1.26, "r²SCAN-D4": 1.26, "B2GP-PLYP-D3(BJ)": 1.34, "CCSD(T)": 1.41}, {"member": "e⁻ + GaCl2Br → GaClBr + Cl⁻", "ωB97M-V": 0.48, "PBE0-D3(BJ)": 0.49, "r²SCAN-D4": 0.46, "B2GP-PLYP-D3(BJ)": 0.54, "CCSD(T)": 0.6}, {"member": "e⁻ + InCl2Br → InClBr + Cl⁻", "ωB97M-V": 0.09, "PBE0-D3(BJ)": 0.05, "r²SCAN-D4": 0.01, "B2GP-PLYP-D3(BJ)": 0.06, "CCSD(T)": 0.14}, {"member": "e⁻ + CCl2Br → CClBr + Cl⁻", "ωB97M-V": -0.68, "PBE0-D3(BJ)": -0.38, "r²SCAN-D4": -0.48, "B2GP-PLYP-D3(BJ)": -0.57, "CCSD(T)": -0.72}, {"member": "e⁻ + SiCl2Br → SiClBr + Cl⁻", "ωB97M-V": -0.85, "PBE0-D3(BJ)": -0.52, "r²SCAN-D4": -0.43, "B2GP-PLYP-D3(BJ)": -0.66, "CCSD(T)": -0.73}, {"member": "e⁻ + GeCl2Br → GeClBr + Cl⁻", "ωB97M-V": -1.64, "PBE0-D3(BJ)": -1.44, "r²SCAN-D4": -1.4, "B2GP-PLYP-D3(BJ)": -1.54, "CCSD(T)": -1.59}, {"member": "e⁻ + SnCl2Br → SnClBr + Cl⁻", "ωB97M-V": -1.68, "PBE0-D3(BJ)": -1.56, "r²SCAN-D4": -1.51, "B2GP-PLYP-D3(BJ)": -1.72, "CCSD(T)": -1.7}, {"member": "e⁻ + NCl2Br → NClBr + Cl⁻", "ωB97M-V": -2.03, "PBE0-D3(BJ)": -2.09, "r²SCAN-D4": -2.21, "B2GP-PLYP-D3(BJ)": -2.05, "CCSD(T)": -2.0}, {"member": "e⁻ + PCl2Br → PClBr + Cl⁻", "ωB97M-V": -0.29, "PBE0-D3(BJ)": -0.31, "r²SCAN-D4": -0.37, "B2GP-PLYP-D3(BJ)": -0.36, "CCSD(T)": -0.34}, {"member": "e⁻ + AsCl2Br → AsClBr + Cl⁻", "ωB97M-V": -0.47, "PBE0-D3(BJ)": -0.39, "r²SCAN-D4": -0.43, "B2GP-PLYP-D3(BJ)": -0.43, "CCSD(T)": -0.44}, {"member": "e⁻ + SbCl2Br → SbClBr + Cl⁻", "ωB97M-V": -0.28, "PBE0-D3(BJ)": -0.2, "r²SCAN-D4": -0.23, "B2GP-PLYP-D3(BJ)": -0.23, "CCSD(T)": -0.21}], "agreement": {"margin": 0.05, "all methods": {"on_each_member's_sign": {"agree": 24, "disagree": 0, "too_close_to_tell": 1}, "on_each_pair's_order": {"agree": 275, "disagree": 15, "too_close_to_tell": 10}}, "PBE0-D3(BJ) against ωB97M-V": {"on_each_member's_sign": {"agree": 24, "disagree": 0, "too_close_to_tell": 1}, "on_each_pair's_order": {"agree": 283, "disagree": 2, "too_close_to_tell": 15}, "mean_difference": 0.096, "mean_absolute_difference_as_percent_of_the_mean_size": 11.8, "mean_absolute_difference_in_changes_between_members_as_percent_of_their_mean_size": 11.1}, "r²SCAN-D4 against ωB97M-V": {"on_each_member's_sign": {"agree": 24, "disagree": 0, "too_close_to_tell": 1}, "on_each_pair's_order": {"agree": 277, "disagree": 9, "too_close_to_tell": 14}, "mean_difference": 0.15, "mean_absolute_difference_as_percent_of_the_mean_size": 18.8, "mean_absolute_difference_in_changes_between_members_as_percent_of_their_mean_size": 18.9}, "B2GP-PLYP-D3(BJ) against ωB97M-V": {"on_each_member's_sign": {"agree": 25, "disagree": 0}, "on_each_pair's_order": {"agree": 285, "disagree": 3, "too_close_to_tell": 12}, "mean_difference": 0.0928, "mean_absolute_difference_as_percent_of_the_mean_size": 11.3, "mean_absolute_difference_in_changes_between_members_as_percent_of_their_mean_size": 10.3}, "CCSD(T) against ωB97M-V": {"on_each_member's_sign": {"agree": 25, "disagree": 0}, "on_each_pair's_order": {"agree": 285, "disagree": 6, "too_close_to_tell": 9}, "mean_difference": 0.0756, "mean_absolute_difference_as_percent_of_the_mean_size": 8.9, "mean_absolute_difference_in_changes_between_members_as_percent_of_their_mean_size": 8.6}}}, {"quantity": "the threshold at 0 K of dissociative ionisation, in eV", "methods_and_checks": ["A threshold is the least energy that an electron has to bring for the parts at rest, with no barrier or resonance calculated, and a negative one means that the step gives out energy. Single points in PySCF, in a triple-zeta basis with diffuse functions (quadruple zeta for CCSD(T)), on ωB97X-D3(BJ) structures, with a shared spin–orbit shift and, unless the value is vertical, zero-point energy. A member may never have been made. Each ion has the lowest form that any start reached. Other isomers weren't searched for, and may lie lower. The check that follows covers only the members that are marked as within it. On 16 measured thresholds of dissociative ionisation (of halomethanes, three hydrides and three carbonyls), ωB97M-V is off by a mean of 0.25 eV (2.1%), which passes the limit of 3% that was set beforehand, as do its trends."], "members": [{"member": "e⁻ + ScCl2Br → ScClBr⁺ + Cl + 2 e⁻", "ωB97M-V": 12.23, "PBE0-D3(BJ)": 12.16, "r²SCAN-D4": 12.17, "B2GP-PLYP-D3(BJ)": 12.26, "CCSD(T)": 12.33}, {"member": "e⁻ + YCl2Br → YClBr⁺ + Cl + 2 e⁻", "ωB97M-V": 11.9, "PBE0-D3(BJ)": 11.79, "r²SCAN-D4": 11.82, "B2GP-PLYP-D3(BJ)": 11.82, "CCSD(T)": 11.93}, {"member": "e⁻ + LaCl2Br → LaClBr⁺ + Cl + 2 e⁻", "ωB97M-V": 11.28, "PBE0-D3(BJ)": 11.18, "r²SCAN-D4": 11.21, "B2GP-PLYP-D3(BJ)": 11.18, "CCSD(T)": 11.24}, {"member": "e⁻ + TiCl2Br → TiClBr⁺ + Cl + 2 e⁻", "ωB97M-V": 12.47, "PBE0-D3(BJ)": 12.45, "r²SCAN-D4": 12.54, "B2GP-PLYP-D3(BJ)": 12.49, "CCSD(T)": 12.58}, {"member": "e⁻ + ZrCl2Br → ZrClBr⁺ + Cl + 2 e⁻", "ωB97M-V": 12.43, "PBE0-D3(BJ)": 12.37, "r²SCAN-D4": 12.42, "B2GP-PLYP-D3(BJ)": 12.45, "CCSD(T)": 12.48}, {"member": "e⁻ + HfCl2Br → HfClBr⁺ + Cl + 2 e⁻", "ωB97M-V": 12.66, "PBE0-D3(BJ)": 12.58, "r²SCAN-D4": 12.7, "B2GP-PLYP-D3(BJ)": 12.6, "CCSD(T)": 12.66}, {"member": "e⁻ + TaCl2Br → TaClBr⁺ + Cl + 2 e⁻", "note": "The methods disagree on the spin of TaCl2Br: the singlet is lower in ωB97M-V, by up to 0.04 eV. The relaxed TaCl2Br is taken as the triplet in every method.", "ωB97M-V": 12.45, "PBE0-D3(BJ)": 12.39, "r²SCAN-D4": 12.41, "B2GP-PLYP-D3(BJ)": 12.36, "CCSD(T)": 12.4}, {"member": "e⁻ + MoCl2Br → MoClBr⁺ + Cl + 2 e⁻", "ωB97M-V": 12.52, "PBE0-D3(BJ)": 12.46, "r²SCAN-D4": 12.44, "B2GP-PLYP-D3(BJ)": 12.42, "CCSD(T)": 12.43}, {"member": "e⁻ + WCl2Br → WClBr⁺ + Cl + 2 e⁻", "ωB97M-V": 12.43, "PBE0-D3(BJ)": 12.36, "r²SCAN-D4": 12.34, "B2GP-PLYP-D3(BJ)": 12.33, "CCSD(T)": 12.27}, {"member": "e⁻ + RuCl2Br → RuClBr⁺ + Cl + 2 e⁻", "ωB97M-V": 11.97, "PBE0-D3(BJ)": 11.97, "r²SCAN-D4": 12.09, "B2GP-PLYP-D3(BJ)": 11.95, "CCSD(T)": 11.99}, {"member": "e⁻ + CoCl2Br → CoClBr⁺ + Cl + 2 e⁻", "ωB97M-V": 12.24, "PBE0-D3(BJ)": 12.14, "r²SCAN-D4": 12.3, "B2GP-PLYP-D3(BJ)": 12.43, "CCSD(T)": 12.39}, {"member": "e⁻ + RhCl2Br → RhClBr⁺ + Cl + 2 e⁻", "note": "The methods disagree on the spin of RhCl2Br: the triplet is lower in PBE0-D3(BJ) and r²SCAN-D4, by up to 0.27 eV. The relaxed RhCl2Br is taken as the singlet in every method. The methods disagree on the spin of RhCl2Br: the quintet is lower in r²SCAN-D4, by up to 0.03 eV. The relaxed RhCl2Br is taken as the singlet in every method. Its own record has more doubts.", "ωB97M-V": 11.98, "PBE0-D3(BJ)": 11.89, "r²SCAN-D4": 11.99, "B2GP-PLYP-D3(BJ)": 12.13, "CCSD(T)": 11.97}, {"member": "e⁻ + IrCl2Br → IrClBr⁺ + Cl + 2 e⁻", "note": "The triplet of IrClBr⁺ lies too close to its quintet to be sure of its spin.", "ωB97M-V": 12.32, "PBE0-D3(BJ)": 12.22, "r²SCAN-D4": 12.32, "B2GP-PLYP-D3(BJ)": 12.27, "CCSD(T)": 12.28}, {"member": "e⁻ + BCl2Br → BClBr⁺ + Cl + 2 e⁻", "ωB97M-V": 12.25, "PBE0-D3(BJ)": 12.31, "r²SCAN-D4": 12.27, "B2GP-PLYP-D3(BJ)": 12.16, "CCSD(T)": 12.24}, {"member": "e⁻ + AlCl2Br → AlClBr⁺ + Cl + 2 e⁻", "ωB97M-V": 12.58, "PBE0-D3(BJ)": 12.57, "r²SCAN-D4": 12.64, "B2GP-PLYP-D3(BJ)": 12.51, "CCSD(T)": 12.61}, {"member": "e⁻ + GaCl2Br → GaClBr⁺ + Cl + 2 e⁻", "ωB97M-V": 12.04, "PBE0-D3(BJ)": 12.02, "r²SCAN-D4": 12.13, "B2GP-PLYP-D3(BJ)": 11.99, "CCSD(T)": 12.07}, {"member": "e⁻ + InCl2Br → InClBr⁺ + Cl + 2 e⁻", "ωB97M-V": 11.61, "PBE0-D3(BJ)": 11.56, "r²SCAN-D4": 11.66, "B2GP-PLYP-D3(BJ)": 11.54, "CCSD(T)": 11.62}, {"member": "e⁻ + CCl2Br → CClBr⁺ + Cl + 2 e⁻", "ωB97M-V": 11.88, "PBE0-D3(BJ)": 11.93, "r²SCAN-D4": 11.82, "B2GP-PLYP-D3(BJ)": 11.76, "CCSD(T)": 11.83}, {"member": "e⁻ + SiCl2Br → SiClBr⁺ + Cl + 2 e⁻", "ωB97M-V": 12.17, "PBE0-D3(BJ)": 12.27, "r²SCAN-D4": 12.29, "B2GP-PLYP-D3(BJ)": 12.16, "CCSD(T)": 12.22}, {"member": "e⁻ + GeCl2Br → GeClBr⁺ + Cl + 2 e⁻", "ωB97M-V": 11.81, "PBE0-D3(BJ)": 11.85, "r²SCAN-D4": 11.91, "B2GP-PLYP-D3(BJ)": 11.78, "CCSD(T)": 11.83}, {"member": "e⁻ + SnCl2Br → SnClBr⁺ + Cl + 2 e⁻", "ωB97M-V": 11.6, "PBE0-D3(BJ)": 11.56, "r²SCAN-D4": 11.64, "B2GP-PLYP-D3(BJ)": 11.51, "CCSD(T)": 11.57}, {"member": "e⁻ + NCl2Br → NClBr⁺ + Cl + 2 e⁻", "ωB97M-V": 11.35, "PBE0-D3(BJ)": 11.29, "r²SCAN-D4": 11.17, "B2GP-PLYP-D3(BJ)": 11.2, "CCSD(T)": 11.27}, {"member": "e⁻ + AsCl2Br → AsClBr⁺ + Cl + 2 e⁻", "ωB97M-V": 11.62, "PBE0-D3(BJ)": 11.66, "r²SCAN-D4": 11.67, "B2GP-PLYP-D3(BJ)": 11.55, "CCSD(T)": 11.57}, {"member": "e⁻ + SbCl2Br → SbClBr⁺ + Cl + 2 e⁻", "ωB97M-V": 11.54, "PBE0-D3(BJ)": 11.53, "r²SCAN-D4": 11.56, "B2GP-PLYP-D3(BJ)": 11.44, "CCSD(T)": 11.49}], "agreement": {"margin": 0.05, "all methods": {"on_each_member's_sign": {"agree": 24, "disagree": 0}, "on_each_pair's_order": {"agree": 228, "disagree": 14, "too_close_to_tell": 34}}, "PBE0-D3(BJ) against ωB97M-V": {"on_each_member's_sign": {"agree": 24, "disagree": 0}, "on_each_pair's_order": {"agree": 247, "disagree": 4, "too_close_to_tell": 25}, "mean_difference": -0.0342, "mean_absolute_difference_as_percent_of_the_mean_size": 0.5, "mean_absolute_difference_in_changes_between_members_as_percent_of_their_mean_size": 14.0}, "r²SCAN-D4 against ωB97M-V": {"on_each_member's_sign": {"agree": 24, "disagree": 0}, "on_each_pair's_order": {"agree": 245, "disagree": 3, "too_close_to_tell": 28}, "mean_difference": 0.0075, "mean_absolute_difference_as_percent_of_the_mean_size": 0.5, "mean_absolute_difference_in_changes_between_members_as_percent_of_their_mean_size": 18.6}, "B2GP-PLYP-D3(BJ) against ωB97M-V": {"on_each_member's_sign": {"agree": 24, "disagree": 0}, "on_each_pair's_order": {"agree": 245, "disagree": 4, "too_close_to_tell": 27}, "mean_difference": -0.0433, "mean_absolute_difference_as_percent_of_the_mean_size": 0.6, "mean_absolute_difference_in_changes_between_members_as_percent_of_their_mean_size": 17.6}, "CCSD(T) against ωB97M-V": {"on_each_member's_sign": {"agree": 24, "disagree": 0}, "on_each_pair's_order": {"agree": 243, "disagree": 3, "too_close_to_tell": 30}, "mean_difference": -0.0025, "mean_absolute_difference_as_percent_of_the_mean_size": 0.4, "mean_absolute_difference_in_changes_between_members_as_percent_of_their_mean_size": 16.4}}}, {"quantity": "the threshold at 0 K of dissociative attachment, with the electron on what remains, in eV", "methods_and_checks": ["A threshold is the least energy that an electron has to bring for the parts at rest, with no barrier or resonance calculated, and a negative one means that the step gives out energy. Single points in PySCF, in a triple-zeta basis with diffuse functions (quadruple zeta for CCSD(T)), on ωB97X-D3(BJ) structures, with a shared spin–orbit shift and, unless the value is vertical, zero-point energy. A member may never have been made. Each ion has the lowest form that any start reached. Other isomers weren't searched for, and may lie lower. Thresholds of attachment aren't checked against measurements."], "members": [{"member": "e⁻ + ScCl2Br → ScClBr⁻ + Cl", "note": "In the reference determinant of CCSD(T), ScClBr⁻ is a mixture of spins (⟨S²⟩ is 0.39, against 0.00 for a pure singlet), which makes CCSD(T) and B2GP-PLYP-D3(BJ) less sure.", "ωB97M-V": 3.45, "PBE0-D3(BJ)": 3.63, "r²SCAN-D4": 3.77, "B2GP-PLYP-D3(BJ)": 3.68, "CCSD(T)": 3.63}, {"member": "e⁻ + YCl2Br → YClBr⁻ + Cl", "ωB97M-V": 3.71, "PBE0-D3(BJ)": 3.83, "r²SCAN-D4": 4.09, "B2GP-PLYP-D3(BJ)": 3.65, "CCSD(T)": 3.6}, {"member": "e⁻ + LaCl2Br → LaClBr⁻ + Cl", "ωB97M-V": 4.07, "PBE0-D3(BJ)": 4.09, "r²SCAN-D4": 4.04, "B2GP-PLYP-D3(BJ)": 3.92, "CCSD(T)": 3.79}, {"member": "e⁻ + TiCl2Br → TiClBr⁻ + Cl", "note": "The methods disagree on the spin of TiClBr⁻: in CCSD(T) the doublet, at the neutral's structure, is 0.15 eV below the relaxed quartet that is given, in electronic energy. The methods disagree on the spin of TiClBr⁻: the doublet is lower in ωB97M-V, by up to 0.13 eV. The relaxed TiClBr⁻ is taken as the quartet in every method.", "ωB97M-V": 3.03, "PBE0-D3(BJ)": 3.02, "r²SCAN-D4": 3.22, "B2GP-PLYP-D3(BJ)": 3.18, "CCSD(T)": 3.31}, {"member": "e⁻ + ZrCl2Br → ZrClBr⁻ + Cl", "note": "The methods disagree on the spin of ZrClBr⁻: the quartet is lower in PBE0-D3(BJ), by up to 0.02 eV. The relaxed ZrClBr⁻ is taken as the doublet in every method.", "ωB97M-V": 3.66, "PBE0-D3(BJ)": 3.9, "r²SCAN-D4": 3.91, "B2GP-PLYP-D3(BJ)": 3.77, "CCSD(T)": 3.64}, {"member": "e⁻ + HfCl2Br → HfClBr⁻ + Cl", "ωB97M-V": 3.74, "PBE0-D3(BJ)": 3.92, "r²SCAN-D4": 4.14, "B2GP-PLYP-D3(BJ)": 3.81, "CCSD(T)": 3.71}, {"member": "e⁻ + TaCl2Br → TaClBr⁻ + Cl", "note": "The methods disagree on the spin of TaCl2Br: the singlet is lower in ωB97M-V, by up to 0.04 eV. The relaxed TaCl2Br is taken as the triplet in every method. The methods disagree on the spin of TaClBr⁻: the singlet is lower in r²SCAN-D4, by up to 0.09 eV. The relaxed TaClBr⁻ is taken as the triplet in every method.", "ωB97M-V": 3.07, "PBE0-D3(BJ)": 3.35, "r²SCAN-D4": 3.58, "B2GP-PLYP-D3(BJ)": 3.17, "CCSD(T)": 3.03}, {"member": "e⁻ + MoCl2Br → MoClBr⁻ + Cl", "ωB97M-V": 1.43, "PBE0-D3(BJ)": 1.45, "r²SCAN-D4": 1.59, "B2GP-PLYP-D3(BJ)": 1.52, "CCSD(T)": 1.34}, {"member": "e⁻ + WCl2Br → WClBr⁻ + Cl", "note": "The quartet of WClBr⁻ lies too close to its sextet to be sure of its spin.", "ωB97M-V": 2.57, "PBE0-D3(BJ)": 2.49, "r²SCAN-D4": 2.62, "B2GP-PLYP-D3(BJ)": 2.65, "CCSD(T)": 2.4}, {"member": "e⁻ + RuCl2Br → RuClBr⁻ + Cl", "ωB97M-V": -0.44, "PBE0-D3(BJ)": -0.01, "r²SCAN-D4": 0.35, "B2GP-PLYP-D3(BJ)": -0.21, "CCSD(T)": -0.29}, {"member": "e⁻ + CoCl2Br → CoClBr⁻ + Cl", "ωB97M-V": -0.97, "PBE0-D3(BJ)": -0.51, "r²SCAN-D4": 0.0, "B2GP-PLYP-D3(BJ)": -1.09, "CCSD(T)": -0.69}, {"member": "e⁻ + RhCl2Br → RhClBr⁻ + Cl", "note": "The methods disagree on the spin of RhCl2Br: the triplet is lower in PBE0-D3(BJ) and r²SCAN-D4, by up to 0.27 eV. The relaxed RhCl2Br is taken as the singlet in every method. The methods disagree on the spin of RhCl2Br: the quintet is lower in r²SCAN-D4, by up to 0.03 eV. The relaxed RhCl2Br is taken as the singlet in every method.", "ωB97M-V": -1.44, "PBE0-D3(BJ)": -1.16, "r²SCAN-D4": -0.85, "B2GP-PLYP-D3(BJ)": -1.15, "CCSD(T)": -1.29}, {"member": "e⁻ + IrCl2Br → IrClBr⁻ + Cl", "ωB97M-V": -0.7, "PBE0-D3(BJ)": -0.36, "r²SCAN-D4": -0.14, "B2GP-PLYP-D3(BJ)": -0.52, "CCSD(T)": -0.64}, {"member": "e⁻ + BCl2Br → BClBr⁻ + Cl", "ωB97M-V": 3.57, "PBE0-D3(BJ)": 3.67, "r²SCAN-D4": 3.66, "B2GP-PLYP-D3(BJ)": 3.61, "CCSD(T)": 3.42}, {"member": "e⁻ + AlCl2Br → AlClBr⁻ + Cl", "ωB97M-V": 2.46, "PBE0-D3(BJ)": 2.47, "r²SCAN-D4": 2.66, "B2GP-PLYP-D3(BJ)": 2.52, "CCSD(T)": 2.5}, {"member": "e⁻ + GaCl2Br → GaClBr⁻ + Cl", "ωB97M-V": 0.93, "PBE0-D3(BJ)": 1.01, "r²SCAN-D4": 1.06, "B2GP-PLYP-D3(BJ)": 1.0, "CCSD(T)": 0.99}, {"member": "e⁻ + InCl2Br → InClBr⁻ + Cl", "ωB97M-V": 0.37, "PBE0-D3(BJ)": 0.36, "r²SCAN-D4": 0.39, "B2GP-PLYP-D3(BJ)": 0.24, "CCSD(T)": 0.3}, {"member": "e⁻ + CCl2Br → CClBr⁻ + Cl", "ωB97M-V": 1.19, "PBE0-D3(BJ)": 1.28, "r²SCAN-D4": 1.15, "B2GP-PLYP-D3(BJ)": 1.14, "CCSD(T)": 1.05}, {"member": "e⁻ + SiCl2Br → SiClBr⁻ + Cl", "ωB97M-V": 1.51, "PBE0-D3(BJ)": 1.57, "r²SCAN-D4": 1.67, "B2GP-PLYP-D3(BJ)": 1.55, "CCSD(T)": 1.48}, {"member": "e⁻ + GeCl2Br → GeClBr⁻ + Cl", "ωB97M-V": 0.43, "PBE0-D3(BJ)": 0.51, "r²SCAN-D4": 0.56, "B2GP-PLYP-D3(BJ)": 0.45, "CCSD(T)": 0.39}, {"member": "e⁻ + SnCl2Br → SnClBr⁻ + Cl", "ωB97M-V": 0.24, "PBE0-D3(BJ)": 0.29, "r²SCAN-D4": 0.35, "B2GP-PLYP-D3(BJ)": 0.17, "CCSD(T)": 0.17}, {"member": "e⁻ + NCl2Br → NClBr⁻ (as loosely held pieces) + Cl", "note": "NClBr⁻ has 1 stretched or broken N–Br bond (4.78 Å). Without the long bond, its pieces are NCl (Hirshfeld charge -0.11) and Br (Hirshfeld charge -0.89). So this value isn't comparable with an intact ion's.", "ωB97M-V": -0.73, "PBE0-D3(BJ)": -0.78, "r²SCAN-D4": -0.91, "B2GP-PLYP-D3(BJ)": -0.83, "CCSD(T)": -0.75}, {"member": "e⁻ + AsCl2Br → AsClBr⁻ + Cl", "note": "The methods disagree on the spin of AsClBr⁻: the triplet is lower in PBE0-D3(BJ) and r²SCAN-D4, by up to 0.08 eV. The relaxed AsClBr⁻ is taken as the singlet in every method.", "ωB97M-V": 1.28, "PBE0-D3(BJ)": 1.4, "r²SCAN-D4": 1.46, "B2GP-PLYP-D3(BJ)": 1.3, "CCSD(T)": 1.21}, {"member": "e⁻ + SbCl2Br → SbClBr⁻ + Cl", "note": "The methods disagree on the spin of SbClBr⁻: the singlet is lower in ωB97M-V, by up to 0.05 eV. The relaxed SbClBr⁻ is taken as the triplet in every method.", "ωB97M-V": 1.42, "PBE0-D3(BJ)": 1.42, "r²SCAN-D4": 1.43, "B2GP-PLYP-D3(BJ)": 1.39, "CCSD(T)": 1.4}], "agreement": {"margin": 0.05, "all methods": {"on_each_member's_sign": {"agree": 22, "disagree": 1, "too_close_to_tell": 1}, "on_each_pair's_order": {"agree": 254, "disagree": 9, "too_close_to_tell": 13}}, "PBE0-D3(BJ) against ωB97M-V": {"on_each_member's_sign": {"agree": 23, "disagree": 0, "too_close_to_tell": 1}, "on_each_pair's_order": {"agree": 265, "disagree": 1, "too_close_to_tell": 10}, "mean_difference": 0.125, "mean_absolute_difference_as_percent_of_the_mean_size": 7.1, "mean_absolute_difference_in_changes_between_members_as_percent_of_their_mean_size": 8.1}, "r²SCAN-D4 against ωB97M-V": {"on_each_member's_sign": {"agree": 22, "disagree": 1, "too_close_to_tell": 1}, "on_each_pair's_order": {"agree": 260, "disagree": 5, "too_close_to_tell": 11}, "mean_difference": 0.248, "mean_absolute_difference_as_percent_of_the_mean_size": 13.9, "mean_absolute_difference_in_changes_between_members_as_percent_of_their_mean_size": 14.9}, "B2GP-PLYP-D3(BJ) against ωB97M-V": {"on_each_member's_sign": {"agree": 24, "disagree": 0}, "on_each_pair's_order": {"agree": 266, "disagree": 1, "too_close_to_tell": 9}, "mean_difference": 0.0446, "mean_absolute_difference_as_percent_of_the_mean_size": 5.4, "mean_absolute_difference_in_changes_between_members_as_percent_of_their_mean_size": 6.8}, "CCSD(T) against ωB97M-V": {"on_each_member's_sign": {"agree": 24, "disagree": 0}, "on_each_pair's_order": {"agree": 265, "disagree": 3, "too_close_to_tell": 8}, "mean_difference": -0.00625, "mean_absolute_difference_as_percent_of_the_mean_size": 5.5, "mean_absolute_difference_in_changes_between_members_as_percent_of_their_mean_size": 7.6}}}]}